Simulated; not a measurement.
{"formula": "Al0.733Mn0.267As", "space_group": "F-43m", "property": "random alloy", "of": {"alloy": "Al1-xMnxAs", "x": 0.267}, "method": {"name": "r²SCAN on a special quasirandom cell of 60 atoms, at 0 K and without the entropy of mixing", "program": "The DFT code, and icet 4.0 for the arrangement", "known_error": "We have no test on such alloys, and in our tests on eight alloys of two metals, the mixing energy missed the measured or fitted one by 17 meV per atom on average, and by 48 in Cu–Au."}, "notes": ["The cell's spins were started in the ferromagnetic order that was found for MnAs. No other start was tried, so a lower state may exist, and a real alloy's spins may be disordered. The mixing energy is taken from each end member's own lowest state, which for AlAs has no moments.", "In our tests on metals, r²SCAN made strong magnets' moments 14% too large on average, and gave moments to many that have no magnetic order, which can also shift a mixing energy.", "Without a U, r²SCAN's gap in a compound with moments on an open d shell can be several times too narrow, or missing.", "The distances are means over each shared site's 4 nearest atoms."], "caution": "Some of these results are doubtful; see the notes after them.", "values": {"mixing_energy_meV_per_atom": 32.0, "interaction_parameter_eV_per_shared_site": 0.327, "formation_energy_eV_per_atom": -0.471, "net_spin_moment_μB_per_atom": 0.53, "mean_sizes_of_spin_moments_in_atomic_spheres_μB": {"Mn": 3.89, "As": 0.07}, "density_g_per_cm3": 3.94, "volume_Å3_per_atom": 23.04, "volume_above_vegards_law_percent": 0.1, "mean_nearest_neighbour_distances_Å": {"Al–As": 2.46, "Mn–As": 2.48}}, "structure": {"cell": {"a": 5.691}, "sites": [[{"Al": 0.733, "Mn": 0.267}, "4a", 0, 0, 0], ["As", "4c", 0.25, 0.25, 0.25]], "relaxed_in": "r²SCAN", "starting_structure": "one between the relaxed AlAs and MnAs, both begun in the structure of AlAs, which is a measured one from the Crystallography Open Database"}, "ground_state": {"method": "r²SCAN", "program": "dft", "energy_above_hull_meV_per_atom": 107}, "notes_on_the_results": {"notes": ["The cell has no gap in r²SCAN, so HSE06 wasn't run.", "By a learned potential, MnAs would distort in this structure and gain 190 meV per atom. Its energy and volume leave that out, while the alloy's cell was free to distort, so the mixing energy may be too low, and the departure from Vegard's law may be the distortion's.", "Among measured and predicted phases the hull is of AlAs (F-43m) and MnAs (P6_3/mmc), and lies 75 meV per atom below the end members in this structure, from which the mixing energy is taken.", "The mixing energy takes the end members on the cell's own k-points, and would be 31.8 meV per atom with them on their usual meshes. In our tests on small cells of metals, the k-points left errors of up to 4 meV per atom in the mixing energy.", "Of its spins, 2 of the 2 on As ended against the net moment, and none had turned over.", "The structure is the supercell's average, in AlAs's symmetry, and the atoms lie up to 0.11 Å from its sites. A learned potential took the relaxation's first steps, and DFT finished it.", "The formation energy is relative to antiferromagnetic δ-Mn (lower in r²SCAN than its usual form), fcc Al and black As (not its usual form)."]}, "run_times": {"this_property": ["r²SCAN single point, 2 runs (2 atoms): 5 s (6×6×6 k-mesh, spin-polarised) and 5 s (9×9×9 k-mesh) on 4 vCPUs (Intel Xeon).", "r²SCAN relaxation (2 atoms, 6×6×6 k-mesh, 4 steps): 3 s on 4 vCPUs (Intel Xeon).", "r²SCAN single point with band energies, 4 runs (2 atoms, 6×6×6 k-mesh): from 3 s (bands at 12 k-points) to 4 s (bands at 11 k-points) on 4 vCPUs (Intel Xeon), summing to 15 s.", "The learned potential PET-OMat, first guess at the structure, which DFT may not use (2 atoms): 11 s on 4 vCPUs (AMD EPYC).", "r²SCAN single point, 11 runs: from 5 s (2 atoms, 6×6×6 k-mesh, spin-polarised) to 44 s (2 atoms, 2,400 k-points, spin-polarised) on 4 vCPUs (AMD EPYC), summing to 2.7 min.", "r²SCAN single point, 2 runs (spin-polarised): 12 s (8 atoms, 675 k-points) and 5.5 min (60 atoms, 80 k-points) on 16 vCPUs (AMD EPYC).", "r²SCAN relaxation, 5 runs (spin-polarised): from 7 s (2 atoms, 9×9×9 k-mesh, 2 steps) to 21 s (2 atoms, 17×17×17 k-mesh, 4 steps) on 4 vCPUs (AMD EPYC), summing to 64 s.", "r²SCAN relaxation, 5 runs (spin-polarised): from 9 s (4 atoms, 500 k-points, 7 steps) to 4.6 min (60 atoms, 36 k-points, 5 steps) on 16 vCPUs (AMD EPYC), summing to 5.6 min.", "r²SCAN single point with band energies, 2 runs (2 atoms, 17×17×17 k-mesh, spin-polarised): 13 s (bands at 17 k-points) and 17 s (bands at 145 k-points) on 4 vCPUs (AMD EPYC).", "The learned potential PET-OMat, relaxations of the shaken end members, with the choice of their supercell (60 atoms): 3.9 min on 4 vCPUs (AMD EPYC).", "icet and the learned potential PET-OMat, search for a special quasirandom structure, and its relaxation to start DFT from (60 atoms): 17 s on 4 vCPUs (Intel Xeon).", "Together these used 3.6 vCPU-hours.", "Its runs, timed or not, include those on its pure end members."]}}